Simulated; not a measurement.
{"formula": "NaSnP", "space_group": "P6_3mc", "property": "Bader charges", "method": {"name": "r²SCAN+rVV10, with Bader's analysis of the density", "program": "our DFT code", "known_error": "In our tests on over 100 crystals, our DFT code's and VASP's mean charges of an element differed by 0.01 e in the median, and by about 0.3 e at most, in perchlorates, where our DFT code's match a calculation with all the electrons."}, "notes": ["A Bader charge is not an oxidation state: in a salt it's usually smaller, and in an alloy it also counts how the atoms share the space.", "Our own script averages the atoms' charges, and gives any maximum of the density on a bond between two like atoms of a non-metal or metalloid to those atoms.", "The values leave out spin–orbit coupling."], "caution": "The crystal's structure or ground state is in some doubt; see the notes after the results.", "structure": {"cell": {"a": 3.887, "c": 11.529}, "sites": [["Na", "2b", "1/3", "2/3", 0], ["Sn", "2a", 0, 0, 0.2215], ["P", "2b", "1/3", "2/3", 0.3353]], "relaxed_in": "r²SCAN+rVV10", "starting_structure": "a calculated one from the Materials Project"}, "values": {"mean_charges_e": {"Na": 0.83, "Sn": 0.35, "P": -1.19}, "mean_basin_volumes_Å3": {"Na": 10.4, "Sn": 33.1, "P": 32.0}}, "ground_state": {"method": "r²SCAN+rVV10", "program": "our DFT code", "energy_above_hull_meV_per_atom": 0, "magnetic_order": "none"}, "notes_on_the_results": {"notes": ["The remaining notes are on the crystal's structure and ground state.", "At its size, the gap in r²SCAN+rVV10 is typically 20 to 40% too narrow, by our tests, and can be under half the real one."]}, "run_times": {"this_property": ["Our DFT code, r²SCAN+rVV10 single point with Bader charges (6 atoms, 400 k-points): 12 s on 4 vCPUs (AMD EPYC)."]}}